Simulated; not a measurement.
{"formula": "WRu3", "space_group": "Pm-3m", "property": "plasma frequency and Fermi velocity", "method": {"name": "r²SCAN", "program": "The DFT code and BoltzTraP2 26.3.1", "known_error": "In our tests on 28 metals, its plasma frequencies missed the measured ones by 13% in the median and were mostly too high, most of all in the magnets Fe and FeSn, at 1.7 and 2.6 times the measured."}, "notes": ["BoltzTraP2 interpolated the bands from 819 irreducible k-points. The sums over the Fermi surface are at 300 K, without spin–orbit coupling. The plasma frequency is Drude's, unscreened. All electrons are taken to have one mean free path λ, which isn't calculated. Correlations that make electrons heavier are left out."], "caution": "The crystal's structure or ground state is in some doubt; see the notes after the results.", "values": {"plasma_frequency_eV": 7.58, "rms_fermi_velocity_1e5_m_per_s": 5.87, "resistivity_times_mean_free_path_1e-16_ohm_m2": 5.71}, "structure": {"cell": {"a": 3.833}, "sites": [["W", "1a", 0, 0, 0], ["Ru", "3c", 0, 0.5, 0.5]], "relaxed_in": "r²SCAN", "starting_structure": "a calculated one from the Alexandria database"}, "ground_state": {"method": "r²SCAN", "program": "dft", "energy_above_hull_meV_per_atom": 38, "magnetic_order": "none"}, "notes_on_the_results": {"notes": ["On their own k-mesh, these sums have 0.90 states per eV and atom at the Fermi level.", "The remaining notes are on the crystal's structure and ground state.", "The crystal lies 38 meV per atom above another structure of this formula, one from the Materials Project in space group P6_3/mmc."]}, "run_times": {"this_property": ["r²SCAN single point with band energies, 7 runs (4 atoms, 864 k-points): from 8 s (bands at 60 k-points) to 15 s (bands at 819 k-points) on 4 vCPUs (AMD EPYC), summing to 75 s.", "BoltzTraP2, band interpolation and Boltzmann transport, 4 runs (4 atoms, 7 bands): from 14 s (140 irreducible k-points) to 23 s (819 irreducible k-points) on 4 vCPUs (Intel Xeon), summing to 66 s.", "Together these used 9.4 vCPU-minutes."]}}